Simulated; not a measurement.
{"formula": "TiNb2Ir", "space_group": "Ama2", "property": "Bader charges", "method": {"name": "r²SCAN, with Bader's analysis of the density", "program": "our DFT code", "known_error": "In our tests on over 100 crystals, our DFT code's and VASP's mean charges of an element differed by 0.01 e in the median, and by about 0.3 e at most, in perchlorates, where our DFT code's match a calculation with all the electrons."}, "notes": ["Sites are numbered by element in the order of the structure's list, and are given only where an element's atoms differ by 0.05 e or more.", "A Bader charge is not an oxidation state: in a salt it's usually smaller, and in an alloy it also counts how the atoms share the space.", "Our own script averages the atoms' charges, and gives any maximum of the density on a bond between two like atoms of a non-metal or metalloid to those atoms.", "Electrons between the atoms, as in an electride, count as an atom's unless the density has a maximum there.", "The values leave out spin–orbit coupling."], "structure": {"cell": {"a": 5.109, "b": 7.193, "c": 7.193}, "sites": [["Ti", "4b", 0.25, 0.1233, 0], ["Nb", "4a", 0, 0, 0.3693], ["Nb", "4b", 0.25, 0.3738, 0.2507], ["Ir", "4b", 0.25, 0.2487, 0.6237]], "relaxed_in": "r²SCAN", "starting_structure": "a calculated one from the Open Quantum Materials Database"}, "values": {"mean_charges_e": {"Ti": 1.2, "Nb": 0.62, "Ir": -2.43}, "charges_of_unlike_sites_e": {"Nb1": 0.68, "Nb2": 0.55}, "mean_basin_volumes_Å3": {"Ti": 10.4, "Nb": 15.4, "Ir": 24.8}}, "ground_state": {"method": "r²SCAN", "program": "our DFT code", "energy_above_hull_meV_per_atom": 0, "magnetic_order": "none"}, "run_times": {"this_property": ["Our DFT code, r²SCAN single point with Bader charges (8 atoms, 640 k-points): 53 s on 4 vCPUs (AMD EPYC)."]}}